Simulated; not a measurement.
{"formula": "NbPt3", "space_group": "P2_1/m", "property": "plasma frequency and Fermi velocity", "method": {"name": "r²SCAN", "program": "The DFT code and BoltzTraP2 26.3.1", "known_error": "In our tests on 28 metals, its plasma frequencies missed the measured ones by 13% in the median and were mostly too high, most of all in the magnets Fe and FeSn, at 1.7 and 2.6 times the measured."}, "notes": ["BoltzTraP2 interpolated the bands from 1740 irreducible k-points. The sums over the Fermi surface are at 300 K, without spin–orbit coupling. The plasma frequency is Drude's, unscreened. All electrons are taken to have one mean free path λ, which isn't calculated. Correlations that make electrons heavier are left out."], "values": {"plasma_frequency_eV": 2.77, "rms_fermi_velocity_1e5_m_per_s": 3.39, "resistivity_times_mean_free_path_1e-16_ohm_m2": 24.1, "lowest_plasma_frequency_eV": 2.11, "highest_plasma_frequency_eV": 3.42, "resistivity_times_mean_free_path_along_best_axis_1e-16_ohm_m2": 16.5, "resistivity_times_mean_free_path_along_worst_axis_1e-16_ohm_m2": 39.2}, "structure": {"cell": {"a": 4.897, "b": 5.568, "c": 9.343, "beta": 100.69}, "sites": [["Nb", "2e", 0.1199, 0.25, 0.3779], ["Nb", "2e", 0.287, 0.25, 0.8725], ["Pt", "2e", 0.7076, 0.25, 0.1282], ["Pt", "2e", 0.8919, 0.25, 0.6246], ["Pt", "4f", 0.2084, 0.0015, 0.1226], ["Pt", "4f", 0.381, 0.501, 0.626]], "relaxed_in": "r²SCAN", "starting_structure": "a calculated one from the Materials Project"}, "ground_state": {"method": "r²SCAN", "program": "dft", "energy_above_hull_meV_per_atom": 0, "magnetic_order": "none"}, "notes_on_the_results": {"notes": ["The plasma frequency is 3.42 eV along b, 2.64 at 39° from a and 2.11 at 39° from the normal to the ab plane, with a root mean square of 2.77.", "The resistivity times λ is 16.5 × 10⁻¹⁶ Ω m² along b, 26.2 at 31° from a and 39.2 at 31° from the normal to the ab plane, with a harmonic mean of 24.1."]}, "run_times": {"this_property": ["r²SCAN single point with band energies, 9 runs (16 atoms, 192 k-points): from 22 s (bands at 92 k-points) to 85 s (bands at 630 k-points) on 16 vCPUs, summing to 9.1 min.", "BoltzTraP2, band interpolation and Boltzmann transport, 4 runs (16 atoms): from 3 s (9 bands, 92 irreducible k-points) to 16 s (11 bands, 1,740 irreducible k-points) on 4 vCPUs (AMD EPYC), summing to 27 s.", "Together these used 2.4 vCPU-hours."]}}